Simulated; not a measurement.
{"formula": "C12H8Br2CoN4", "space_group": "P-1", "property": "orbital make-up of the electronic states", "method": {"name": "r²SCAN+rVV10, with Löwdin's projections of the states", "program": "our DFT code", "known_error": "In our tests on 61 crystals, our DFT code and VASP agreed within 0.05 eV on a centre and 1 point on a share nine times in ten, but another choice of orbitals often changes a share by 10 to 60% of itself, and typically moves a centre by 0.1 eV, or by 0.3 for an early metal's d and 0.7 for a metal's p."}, "notes": ["Our DFT code projects the states on free atoms' orbitals, made orthogonal by Löwdin's method, and our own script averages over energy, so counts and shares are approximate.", "A shell's centre is the mean energy of the middle 80% of its filled states, over all its element's atoms, and its marks are the means around their 10% and 90% points. Its count includes its share of the bonds, so a formally empty shell has one too.", "What a shell has below the lowest energy that is counted, as in the 2s bands of N, O and F, is left out, so its count can be short.", "Energies are from the valence-band top, and states are counted down to −12 eV. A shell may have gaps between its marks, so its centre is a mean and needn't be a level. Weight in a distant band can pull a mark far out, and the centre too.", "The shares of the highest filled and the lowest empty state are means over any states that are degenerate with them. Those within 0.3 eV can differ, since a flatter band nearby can outweigh that state.", "The rest of the states lies in shells that aren't named, such as most elements' outer s, or in no orbital, as between the atoms. Most metals' empty p shells aren't projected on, so their neighbours' counts and shares take in part of that weight.", "These states are calculated without spin–orbit coupling, which would split Br 4p.", "The remaining notes are on the crystal's structure and ground state.", "Without a U, the gap in r²SCAN+rVV10 of a compound with moments on an open d shell can be several times too narrow.", "r²SCAN+rVV10 can choose the wrong magnetic order, or give one to a crystal that really has none."], "caution": "The crystal's structure or ground state is in some doubt; see the notes after the results.", "structure": {"cell": {"a": 3.684, "b": 13.414, "c": 13.437, "alpha": 86.71, "beta": 87.1, "gamma": 83.95}, "sites": [["Co", "1a", 0, 0, 0], ["Co", "1g", 0, 0.5, 0.5], ["C", "2i", -0.0074, 0.1556, 0.8259], ["C", "2i", 0.051, 0.193, 0.7288], ["C", "2i", 0.0725, 0.4982, 0.2772], ["C", "2i", 0.1332, 0.3368, 0.345], ["C", "2i", 0.1701, 0.4659, 0.1818], ["C", "2i", 0.0846, 0.9929, 0.7779], ["C", "2i", 0.1346, 0.1278, 0.6529], ["C", "2i", 0.1893, 0.5404, 0.1025], ["C", "2i", 0.1493, 0.025, 0.6785], ["C", "2i", 0.229, 0.2987, 0.2524], ["C", "2i", 0.2529, 0.3632, 0.1686], ["C", "2i", 0.2376, 0.9507, 0.6074], ["N", "2i", 0.0596, 0.4356, 0.3576], ["N", "2i", 0.0126, 0.0567, 0.8503], ["N", "2i", 0.2051, 0.6044, 0.0414], ["N", "2i", 0.3138, 0.8873, 0.5529], ["H", "2i", 0.0337, 0.2729, 0.7121], ["H", "2i", -0.0696, 0.2051, 0.8868], ["H", "2i", 0.0058, 0.577, 0.2894], ["H", "2i", 0.1165, 0.2879, 0.4117], ["H", "2i", 0.1888, 0.1546, 0.5767], ["H", "2i", 0.0966, 0.9137, 0.8], ["H", "2i", 0.2892, 0.2184, 0.246], ["H", "2i", 0.3326, 0.336, 0.0956], ["Br", "2i", 0.4405, 0.129, 0.0383], ["Br", "2i", 0.4625, 0.6269, 0.4434]], "relaxed_in": "r²SCAN+rVV10", "starting_structure": "a measured one from the Crystallography Open Database"}, "values": {"filled_shells": {"Co 3d": {"electrons_per_atom": 7.3, "centre_eV": -2.07, "lower_mark_eV": -4.2, "upper_mark_eV": -0.2}, "C 2p": {"electrons_per_atom": 2.5, "centre_eV": -5.7, "lower_mark_eV": -9.5, "upper_mark_eV": -2.4}, "N 2p": {"electrons_per_atom": 3.4, "centre_eV": -4.43, "lower_mark_eV": -7.3, "upper_mark_eV": -2.5}, "H 1s": {"electrons_per_atom": 0.6, "centre_eV": -6.62, "lower_mark_eV": -9.6, "upper_mark_eV": -4.2}, "Br 4p": {"electrons_per_atom": 5.6, "centre_eV": -2.02, "lower_mark_eV": -3.8, "upper_mark_eV": -0.7}}, "shares_within_0.3_eV_of_the_valence_band_top_percent": {"Co 3d": 71, "Br 4p": 21, "C 2p": 3, "N 2p": 3, "the rest": 2}, "shares_within_0.3_eV_of_the_conduction_band_bottom_percent": {"Co 3d": 93, "Br 4p": 4, "C 2p": 1, "the rest": 2}, "shares_of_the_highest_filled_state_percent": {"Br 4p": 78, "Co 3d": 20, "C 2p": 1}, "shares_of_the_lowest_empty_state_percent": {"Co 3d": 92, "Br 4p": 5, "the rest": 2}}, "ground_state": {"method": "r²SCAN+rVV10", "program": "our DFT code", "energy_above_hull_meV_per_atom": 285, "magnetic_order": "ferrimagnetic", "kind_of_order_is_decided_in_this_method": false}, "notes_on_the_results": {"notes": ["The remaining notes are on the crystal's structure and ground state.", "The crystal's relaxation moved far from the starting structure.", "Its volume ends 6% smaller than in the measured structure from which it began. The calculation leaves out thermal and zero-point expansion.", "An atom of Co has a shortest bond of 2.11 Å, against 1.91 in the starting structure. So it may have ended in a higher spin state than the real crystal's, and then the structure, moments and gap aren't the real one's.", "The magnetic order is undecided, since the lowest states are too close to rank with confidence. Its opposed Co moments are equal, as in an antiferromagnet, and it counts as ferrimagnetic only because no symmetry relates their sites."]}, "run_times": {"this_property": ["Our DFT code, r²SCAN+rVV10 single point with density of states (54 atoms, 63 k-points, 375-point k-mesh for the density of states, spin-polarised): 13 min on 32 vCPUs (AMD EPYC)."]}}